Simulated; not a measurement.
{"material": "amorphous Hf₆₂Sr₃₈ oxynitride with 20% N", "nominal_atomic_percent": {"Hf": 25.07, "N": 11.91, "O": 47.65, "Sr": 15.37}, "how_its_cells_were_made": "The learned potential PET-MAD-S 1.6 cooled 6 melts of about 100 atoms (starting temperature 4400 to 4500 K) at 98 to 99 K/ps, with its pressure corrected to DFT's, to 45% of their starting temperature, and then to 300 K in a few ps. VASP, in r²SCAN+rVV10 without spin, then relaxed each glass's atoms and volume at 0 K. Springs kept the hot anions from pairing. So fast a quench leaves more disorder than a real glass has, and the composition may really crystallise or unmix.", "cell": "Number 6 of 6. One cell's values scatter about the glass's.", "atoms_in_the_cell": {"Hf": 25, "N": 12, "O": 48, "Sr": 16}, "structure": {"method": "A learned potential's quench, last relaxed in r²SCAN+rVV10 by our DFT code.", "cubic_cell_side_angstrom": 11.548, "positions_angstrom": {"Hf": [[7.77, 0.58, 0.13], [10.62, 2.11, 3.61], [8.82, 6.66, 5.02], [0.37, 7.62, 3.53], [1.28, 2.79, 9.34], [11.27, 1.52, 7.04], [6.91, 5.1, 2.09], [10.17, 5.5, 2.08], [4.0, 7.57, 1.83], [5.98, 11.19, 9.08], [8.56, 2.33, 9.21], [4.24, 2.44, 6.92], [4.57, 5.23, 4.83], [6.0, 8.13, 4.14], [1.65, 1.07, 1.22], [3.08, 5.13, 8.5], [10.62, 10.93, 2.29], [4.96, 11.37, 5.72], [6.58, 5.36, 7.54], [1.98, 9.55, 0.61], [8.87, 9.78, 9.7], [5.01, 10.69, 0.67], [10.62, 3.15, 11.53], [0.01, 11.19, 10.12], [6.75, 8.51, 7.15]], "N": [[0.37, 10.83, 0.73], [1.87, 4.59, 10.03], [5.97, 6.85, 5.97], [0.53, 0.98, 2.92], [6.14, 0.67, 1.31], [6.23, 9.73, 5.43], [10.76, 6.52, 5.11], [1.93, 8.07, 1.97], [0.83, 0.74, 8.61], [5.15, 0.72, 7.51], [0.58, 1.84, 11.19], [6.97, 1.26, 9.84]], "O": [[7.04, 7.02, 8.62], [8.79, 2.38, 11.37], [5.4, 9.4, 2.43], [3.31, 10.31, 6.13], [5.99, 3.77, 1.09], [10.58, 9.91, 8.74], [8.23, 5.18, 6.3], [10.3, 3.28, 2.05], [2.81, 7.07, 8.63], [8.71, 8.27, 6.47], [11.1, 9.58, 3.57], [3.98, 8.88, 0.2], [1.45, 9.61, 10.18], [3.18, 5.1, 6.41], [10.51, 3.25, 9.47], [3.08, 11.12, 1.39], [9.32, 0.67, 3.68], [3.5, 1.49, 5.4], [7.94, 8.08, 3.78], [6.14, 1.12, 4.64], [8.61, 5.12, 3.46], [3.27, 4.34, 3.69], [3.07, 2.43, 1.11], [5.59, 3.86, 6.4], [6.89, 10.24, 10.93], [4.42, 11.41, 10.37], [6.05, 6.89, 2.19], [8.82, 10.75, 1.43], [9.53, 11.53, 10.44], [3.27, 2.75, 8.61], [8.41, 5.75, 0.89], [9.16, 8.22, 10.74], [3.9, 6.18, 0.54], [11.3, 0.01, 5.86], [0.53, 5.55, 2.89], [10.3, 7.45, 2.19], [7.65, 10.21, 8.14], [10.75, 2.93, 5.37], [6.06, 4.35, 3.83], [10.99, 5.11, 0.2], [4.14, 7.1, 3.97], [9.29, 1.52, 7.48], [1.39, 8.3, 5.14], [7.83, 4.07, 8.68], [0.84, 3.27, 7.38], [5.18, 9.27, 8.32], [10.83, 6.52, 8.62], [5.01, 5.1, 8.94]], "Sr": [[8.96, 5.99, 10.08], [7.64, 3.08, 5.13], [8.16, 8.26, 1.34], [4.91, 2.71, 10.82], [4.76, 2.41, 2.87], [0.79, 6.88, 10.29], [9.01, 10.77, 6.09], [7.18, 11.07, 3.26], [11.19, 8.18, 7.0], [2.89, 10.74, 8.48], [1.22, 4.54, 5.01], [3.38, 7.94, 6.36], [1.58, 10.74, 4.58], [2.19, 4.71, 1.22], [4.9, 7.4, 10.03], [10.36, 4.69, 7.33]]}}, "density": {"method": "The volume that VASP's r²SCAN+rVV10 gave after the learned potential's quench.", "known_error": "It was 4% from the measured density (root mean square) in 45 oxide glasses and dense films.", "g_per_cm3": 7.33}, "thermal_conductivity": {"method": "Calculated by the harmonic theory of Allen and Feldman, in r²SCAN+rVV10 without spin, by our plane-wave PAW DFT code. That relaxed the cell's atoms again at its volume, to 0.003 eV/Å, and found its force constants by perturbation theory, at 500 eV and Γ. They were interpolated to 4×4×4 wavevectors, with the long-ranged forces of the Born charges. A mode's diffusivity sums its couplings to the others by the heat flux, and we gave that sum's delta function a Gaussian's standard deviation of 0.92 meV, which is four spacings of the lower half of the modes. The modes have Bose–Einstein statistics, and the structure is frozen at every temperature. Anharmonicity, the long free paths of sound waves, any electrons' heat and a film's interfaces are left out.", "known_error": "It usually reads low, and it failed its check on films. For about 55 bulk oxide glasses at room temperature, it gave a median 0.8 of the measured value, and 0.65 to 1.1 for eight in ten. About a quarter of those were measured as diffusivities, which we multiplied by our own heat capacities. For 19 oxide and nitride films the median was 0.8 too, but that range was 0.5 to 1.6, and it predicted the changes between one laboratory's films no better than assuming none. In–Zn and In–Ga–Zn oxides read 0.45 to 0.75, and no oxide of Hf or Zr could be checked. Other temperatures are nearly unchecked, and the cold values can be much lower still, as Si₃N₄'s was at 100 K.", "at_300_k_w_per_m_k": 0.638, "along_x_y_and_z_at_300_k_w_per_m_k": [0.643, 0.629, 0.642], "by_temperature_w_per_m_k": {"100 K": 0.368, "150 K": 0.475, "200 K": 0.55, "250 K": 0.602, "300 K": 0.638, "400 K": 0.683, "500 K": 0.707, "600 K": 0.721}}, "dielectric_response": {"method": "Perturbation theory in r²SCAN+rVV10 by our DFT code, on a shifted 2×2×2 mesh, with the ions' part from the harmonic modes at Γ. One soft mode can dominate that part in a cell.", "known_error": "These weren't themselves checked against measurements. In 356 oxide cells both constants were a median 2% above those of a method in VASP, whose static constant erred by about 25% against measured oxides. That one was 1.6 to 1.8 times too high for five of nine films with much La or Zr, and only 0.4 to 0.6 of the four highest measured constants, those of Nb₂O₅, SrTa₂O₆, LaLuO₃ and a bismuth borate.", "electronic_dielectric_constant": 4.15, "static_dielectric_constant": 16.0, "mean_born_charges_e": {"Hf": 4.34, "N": -2.95, "O": -2.38, "Sr": 2.56}}, "run_times": ["r²SCAN+rVV10 relaxation, perturbation theory with a field and Allen–Feldman sums in our DFT code (101 atoms): 1,049 s on 16 vCPUs (AMD EPYC)."]}